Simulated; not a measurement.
{"formula": "CaMn7O12", "space_group": "Im-3", "property": "magnetocrystalline anisotropy and orbital moments", "method": {"name": "r²SCAN with spin–orbit coupling, by second variation with a local stand-in for r²SCAN's exchange–correlation kernel in the spins' response", "program": "dft", "known_error": "On 20 ferromagnetic metals in our tests, given their measured structures and orders, it had the measured easy direction for 15 and the anisotropy constant within a factor of two for 10, but another order can reverse its sign."}, "notes": ["These values belong to the calculated collinear order, which may well not be the real one, and another order would have others.", "The finest k-mesh has 1,728 points, with 117 empty bands and a smearing of 0.1 eV.", "By its cubic symmetry the crystal has no anisotropy of second order.", "An element's sites are numbered as they come in the structure.", "The remaining notes are on the crystal's structure and ground state.", "r²SCAN+U can choose the wrong magnetic order, or give one to a crystal that really has none."], "caution": "The crystal's structure or ground state is in some doubt; see the notes after the results.", "structure": {"cell": {"a": 7.388}, "sites": [["Ca", "2a", 0, 0, 0], ["Mn", "6b", 0, 0.5, 0.5], ["Mn", "8c", 0.25, 0.25, 0.25], ["O", "24g", 0, 0.1785, 0.3089]], "relaxed_in": "r²SCAN+U (U = 1.7 eV on Mn)", "starting_structure": "a measured one from the Crystallography Open Database"}, "values": {"anisotropy_constant_MJ_per_m3": null}, "ground_state": {"method": "r²SCAN+U", "program": "dft", "energy_above_hull_meV_per_atom": 0, "magnetic_order": "ferromagnetic", "kind_of_order_is_decided_in_this_method": false}, "notes_on_the_results": {"notes": ["The cell in which it was calculated lacks the crystal's cubic symmetry, so the constant below is only that cell's error, and isn't given as a value.", "None of the figures below is given as a value, since it is an oxide or a halide that comes out as a metal, which is often false and then spoils the anisotropy.", "Spin–orbit coupling is added to the collinear state by second variation. In r²SCAN the spin moments within atomic spheres are Mn2 3.22, Mn1 3.38 μB. This calculation leaves out the U, so its moments and gap differ from the ground state's. The net spin moment gives μ₀M = 1.56 T.", "The easy axis comes out as [111]. Spins at right angles to it, along [2 −1 −1], cost 0.0000 meV per magnetic atom more, so K = 0.0003 MJ/m³, to within about 0.0016 from the k-points and their smearing.", "Orbital moments within atomic spheres, in second variation, with the spins along [111] and then along [2 −1 −1], and positive where parallel to the atom's spin: Mn2 −0.014 and −0.014; Mn1 −0.009 and −0.009 μB.", "The remaining notes are on the crystal's structure and ground state.", "The crystal's relaxation began in space group R-3 with 20 atoms in the primitive cell, and ended within 0.03 Å of the higher symmetry of space group Im-3.", "The Mn ions lie on a symmetry axis and, by a rough count from the net moment, may have their d level partly filled, and no run started from a Jahn–Teller distortion that alternates from ion to ion. So r²SCAN+U could have missed a gap that needs such a distortion, or an order of the orbitals or charges.", "The ground state's Fermi level lies about 1.0 eV above a gap of about 0.5 eV, with 3 electrons between them for every 20 atoms.", "The crystal comes out as a metal with its U, which suits insulators: a U favours moments, and an order of charges or orbitals that would open a gap can be missed."]}, "run_times": {"this_property": ["r²SCAN single point with force-theorem magnetic anisotropy, 2 runs (20 atoms, 6×6×6 k-mesh, spin-polarised): 45 s and 2.2 min (12×12×12 k-mesh for the non-self-consistent bands) on 16 vCPUs (AMD EPYC).", "pymatgen, Ewald sums of magnetic dipoles: 1 s on 4 vCPUs (AMD EPYC).", "Together these used 48 vCPU-minutes."]}}